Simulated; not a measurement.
{"formula": "HfPdAuZn", "space_group": "F-43m", "property": "optical response and colour of a metal", "method": {"name": "r²SCAN", "program": "dft", "known_error": "In our tests on 21 metals, its reflectance near 633 nm missed the measured one by 4 percentage points in the median, but by 19 to 28 in copper, TiN and AuAl₂, and in an earlier test by 38 in VN."}, "notes": ["The spectrum is that of independent particles, without local fields or spin–orbit coupling. The free electrons' damping isn't calculated, but taken as 0.1 eV. The transitions between bands are smeared by 0.1 eV, and their lifetimes, which would smooth peaks and dips, are left out.", "A reflectance is a flat surface's at normal incidence, and the colour is that of its mirror reflection in daylight. They and ε are means over polarisations. The film is free-standing and has that mean ε, and the sunlight is AM1.5G. The sphere is far smaller than the wavelength, and a value for a range is a mean over photon energy. The dip is the lowest clear local minimum from 390 to 750 nm, and its place is only rough.", "r²SCAN puts the filled d bands of Au too high, so any transitions from them begin too low, in a true metal by some tenths of an eV.", "The lowest plasmon is taken as the first energy at which ε₁ rises through zero with an ε₂ under 2, or under 5 if that zero is sharp. The strongest peak of energy loss can lie far higher. Over 8 eV ε₁ often grazes zero, so the plasmon can be many eV wide, and another zero could have counted. Its energy hasn't been tested against measurement."], "structure": {"cell": {"a": 6.447}, "sites": [["Hf", "4a", 0, 0, 0], ["Pd", "4c", 0.25, 0.25, 0.25], ["Au", "4d", 0.75, 0.75, 0.75], ["Zn", "4b", 0.5, 0.5, 0.5]], "relaxed_in": "r²SCAN", "starting_structure": "a calculated one from the Alexandria database"}, "values": {"unscreened_plasma_energy_of_free_electrons_eV": 5.7, "lowest_plasmon_eV": 12.67, "interband_onset_eV": null, "reflectance_percent": {"450 nm": 35, "550 nm": 34, "633 nm": 64, "650 nm": 68}, "permittivity_at_633_nm": {"ε1": -6.5, "ε2": 5.9}, "dip_in_reflectance": {"wavelength_nm": 520, "reflectance_percent": 29}, "interband_ε2": {"0.5 eV": 87, "0.75 eV": 69, "1 eV": 31, "1.25 eV": 17, "1.5 eV": 11, "2 eV": 5.3, "3 eV": 7.2, "5 eV": 8.2}, "plasmonic_quality_−ε1/ε2_at_633_nm": 1.1, "colour_CIELAB": {"L*": 70, "a*": 21, "b*": 8, "C*": 23}, "sunlight_absorbed_by_an_opaque_piece_percent": 35, "daylight_through_a_10_nm_film_percent": 55, "absorption_of_a_small_sphere_in_water_um2_per_um3": {"400 to 700 nm": 26, "700 to 1350 nm": 4.2}, "mean_interband_ε2_from_800_to_2500_nm": 41}, "ground_state": {"method": "r²SCAN", "program": "dft", "energy_above_hull_meV_per_atom": 78, "magnetic_order": "none"}, "notes_on_the_results": {"notes": ["The mean ε₁ first rises through zero at 2.28 eV, but with an ε₂ of 5.4 that is too damped to count as a plasmon. The lowest zero that is sharp, or has little loss, is the plasmon at 12.67 eV.", "Up to 8 eV, the mean ε₂ of the transitions between bands has local peaks of 92 at 0.6 eV, 13 at 3.7 eV and 11 at 5.9 eV. It is already over 1 at 0.3 eV, the lowest energy that is looked at, so no onset is given. A clear window, in which it stays under 1 just above the plasmon, is looked for only where the plasmon lies under 5 eV.", "Between 0.5 and 5 eV, a small sphere of it in water absorbs with its most prominent peak at 2.12 eV, where its cross-section for each volume is 43 μm² per μm³ and ε is −3.1 + 5.3i. The sphere's plasmon needs ε₁ near −3.5 and a small ε₂."]}, "run_times": {"this_property": ["r²SCAN single point with independent-particle optics (4 atoms, 1,024 k-points, 70 bands, k·p interpolation between the k-points): 43 s on 4 vCPUs (Intel Xeon)."]}}